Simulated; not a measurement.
{"formula": "ScRu2Si2", "space_group": "I4/mmm", "property": "electric field gradients and quadrupole couplings", "method": {"name": "r²SCAN", "program": "dft", "known_error": "In our tests on 74 crystals, 83 quadrupole couplings of various elements lay typically 10% from the measured ones, and within 25% four times in five, though small ones can be far off."}, "notes": ["The gradients are for atoms at rest. Vzz is the tensor's principal value of largest size. A coupling is the size of eQVzz/h, for the isotope's tabulated quadrupole moment Q (Stone, IAEA, INDC(NDS)-0833, 2021)."], "caution": "Some of these results are doubtful; see the notes after them.", "values": {"sites": {"Sc": {"Vzz_1e21_V_per_m2": -4.11, "asymmetry": 0.0, "Vzz_axis": "along c (towards a neighbouring Si)", "isotope": "45Sc", "quadrupole_coupling_size_MHz": 21.9, "highest_NQR_line_MHz": 4.69}, "Ru": {"Vzz_1e21_V_per_m2": 7.51, "asymmetry": 0.0, "isotope": "101Ru", "quadrupole_coupling_size_MHz": 83.5, "highest_NQR_line_MHz": 25.1}, "Si": {"Vzz_1e21_V_per_m2": 1.33, "asymmetry": 0.0}}}, "structure": {"cell": {"a": 4.117, "c": 9.246}, "sites": [["Sc", "2a", 0, 0, 0], ["Ru", "4d", 0, 0.5, 0.25], ["Si", "4e", 0, 0, 0.3704]], "relaxed_in": "r²SCAN", "starting_structure": "a calculated one, made by putting other elements into a structure from the Materials Project or the Crystallography Open Database and relaxing it with the learned potential PET-OMat"}, "ground_state": {"method": "r²SCAN", "program": "dft", "energy_above_hull_meV_per_atom": 26, "magnetic_order": "none"}, "notes_on_the_results": {"notes": ["At Ru and Si, a coarser mesh of k-points may change the gradient by up to a quarter, or by 0.04 × 10²¹ V/m² where it is small.", "The remaining notes are on the crystal's structure and ground state.", "Another structure of this formula, one built by analogy in space group Pbcm, lies 12 meV per atom below the crystal."]}, "run_times": {"this_property": ["r²SCAN single point with electric field gradients, 2 runs (5 atoms): 15 s (3,087 k-points) and 20 s (4,800 k-points) on 4 vCPUs (AMD EPYC)."]}}